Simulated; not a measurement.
{"formula": "C16H16N6O8", "space_group": "C2", "property": "band gap", "method": {"name": "HSE06, without phonons or spin–orbit coupling, but for the values that name the coupling", "program": "dft", "known_error": "In our tests on crystals of molecules or rare-gas atoms, HSE06's gap was 2 to 4.6 eV narrower than our G₀W₀'s and 3.8 narrower than one measured band gap, though 0.3 above one edge of absorption."}, "notes": ["Coordinates of k are in the reciprocal axes of the conventional cell."], "values": {"band_gap_eV": 4.23, "gap_type": "direct", "valence_top_at": "zone-boundary point k = (1, 0, 0)", "conduction_bottom_at": "zone-boundary point k = (1, 0, 0)", "least_direct_gap_eV": 4.23, "band_gap_with_spin_orbit_eV": 4.23}, "structure": {"cell": {"a": 12.465, "b": 7.516, "c": 10.092, "beta": 114.06}, "sites": [["C", "4c", 0.0164, 0, 0.1943], ["C", "4c", 0.046, 0.9823, 0.9667], ["C", "4c", 0.1021, 0.9304, 0.4269], ["C", "4c", 0.1041, 0.1158, 0.4138], ["C", "4c", 0.1496, 0.8472, 0.5615], ["C", "4c", 0.1521, 0.2261, 0.5343], ["C", "4c", 0.2011, 0.9567, 0.6815], ["C", "4c", 0.2022, 0.1427, 0.6683], ["H", "4c", 0.0256, 0.7332, 0.2575], ["H", "4c", 0.0324, 0.2794, 0.2243], ["H", "4c", 0.1025, 0.0994, 0.0071], ["H", "4c", 0.1466, 0.7045, 0.5734], ["H", "4c", 0.1514, 0.3694, 0.5233], ["H", "4c", 0.19, 0.8467, 0.0133], ["H", "4c", 0.2405, 0.8973, 0.7885], ["H", "4c", 0.2443, 0.2221, 0.7653], ["O", "4c", 0.0119, 0.5042, 0.7774], ["O", "4c", 0.1093, 0.8232, 0.0031], ["O", "4c", 0.1605, 0.3719, 0.9438], ["O", "4c", 0.1901, 0.5831, 0.8158], ["N", "4c", 0.047, 0.8645, 0.2872], ["N", "4c", 0.0509, 0.1526, 0.267], ["N", "4c", 0.1224, 0.4884, 0.8461]], "relaxed_in": "r²SCAN+rVV10", "starting_structure": "a measured one from the Crystallography Open Database"}, "ground_state": {"method": "r²SCAN+rVV10", "program": "dft", "energy_above_hull_meV_per_atom": 350, "band_gap_eV": 3.5, "magnetic_order": "none"}, "notes_on_the_results": {"notes": ["The valence bands are as high at the zone-boundary point k = (1, 0, −0.5), to within 0.01 eV.", "Spin–orbit coupling doesn't change the gap in r²SCAN on this structure, and so is taken not to change HSE06's.", "The remaining notes are on the crystal's structure and ground state.", "Its volume ends 7% smaller than in the measured structure from which it began. The calculation leaves out thermal and zero-point expansion."]}, "run_times": {"this_property": ["HSE06 single point with band energies (46 atoms, 15 k-points, bands at 5 k-points): 24 s on 16 vCPUs (AMD EPYC).", "r²SCAN single point (46 atoms, 24 k-points): 25 s on 4 vCPUs (AMD EPYC).", "r²SCAN single point (46 atoms, 96 k-points): 17 s on 16 vCPUs (Intel Xeon).", "r²SCAN single point with band energies, 2 runs (46 atoms, 24 k-points): 9 s (bands at 10 k-points) and 24 s (bands at 62 k-points) on 16 vCPUs (AMD EPYC).", "r²SCAN+SOC single point with band energies (46 atoms, 24 k-points, with a search for the band edges over many further k-points): 82 s on 16 vCPUs (Intel Xeon).", "Together these used 43 vCPU-minutes.", "Of these, the runs added for a study of the band edges with spin–orbit coupling (methods run: r²SCAN, r²SCAN+SOC) used 37 vCPU-minutes.", "A calculation may also rest on runs that weren't added for it."]}}